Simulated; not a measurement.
{"formula": "NaBH4", "space_group": "P4_2/nmc", "property": "large polarons", "method": {"name": "r²SCAN, by Fröhlich's model and Feynman's solution of it, from the band masses, the Born charges and the vibrations at Γ", "program": "dft", "known_error": "In our tests on six simple semiconductors and halides, the electrons' coupling lay within 20% of the value that follows from measurements in five (listed by Devreese, arXiv:cond-mat/0004497) and was half of it in CuCl (whose measured phonon we took from memory), and holes, edges of d or f bands and compounds of Pb, Bi or Po weren't tested."}, "notes": ["Masses are in electron masses, at the polar phonons' energy from each band edge, and α is the Fröhlich coupling. The model leaves out short-range forces, which can trap a carrier whatever its α.", "Here k is in the reciprocal vectors of the cell that is given.", "The remaining notes are on the crystal's structure and ground state.", "The gap in r²SCAN is typically 20 to 30% too narrow, by our tests."], "caution": "Some of these results are doubtful; see the notes after them.", "structure": {"origin_choice": 2, "cell": {"a": 4.294, "c": 5.802}, "sites": [["Na", "2a", 0.75, 0.25, 0.75], ["B", "2b", 0.75, 0.25, 0.25], ["H", "8g", 0.25, 0.5175, 0.6295]], "relaxed_in": "r²SCAN", "starting_structure": "a calculated one from the Materials Project"}, "values": {"electron_frohlich_coupling": 3.64, "electron_polaron_binding_meV": 151, "electron_polaron_mass_m_e": 1.3, "hole_frohlich_coupling": 6.8, "hole_polaron_binding_meV": null, "hole_polaron_mass_m_e": null, "mean_longitudinal_polar_phonon_meV": 39}, "ground_state": {"method": "r²SCAN", "program": "dft", "energy_above_hull_meV_per_atom": 0, "magnetic_order": "none"}, "notes_on_the_results": {"notes": ["ε∞ is 2.47 and ε₀ is 6.74, and 1/ε∞ − 1/ε₀, as a mean over directions, is 0.254. The longitudinal polar modes that screen most lie between 27 and 38 meV.", "Electrons, at a point near k = (0, 0, 0.21): the conductivity mass is 0.54, and α uses ⟨√m⟩² = 0.56. Summed over the polar modes, α is 3.64, and with a mean phonon of 39 meV the length √(ħ/2mω) is 13.2 Å. The polaron is bound by 151 meV, and its mass is 1.3. Another valley at a point near k = (0.41, 0.41, 0), 0.13 eV further from the gap, is left out.", "Holes, at Γ: the conductivity mass is 2.1, and α uses ⟨√m⟩² = 2.0, over 2 bands. Summed over the polar modes, α is 6.80, and with a mean phonon of 39 meV the length √(ħ/2mω) is 7.0 Å. The polaron is bound by 308 meV, and its mass is 47. With the band's anisotropy, the coupling is taken to add to the polaron's mass as α = 7.56 would in a round band. The bands' mixing, which is left out, would make the polaron heavier. By direction and band, the masses run from about 0.61 to 4.4 or more, so one mass stands for them only roughly. The polaron's binding and mass count as no value, since so strongly coupled a carrier may well trap itself and hop, which a large polaron's model doesn't describe."]}, "run_times": {"this_property": ["r²SCAN DFPT Γ-point phonons, permittivity and Born charges with their ground state (12 atoms, 96 k-points, further k-points of its own for the field's response): 17 s on 4 vCPUs (Intel Xeon Platinum 8488C).", "r²SCAN single point with band energies, 5 runs (12 atoms, 96 k-points): from 4 s (bands at 7 k-points) to 6 s (bands at 49 k-points) on 4 vCPUs (AMD EPYC), summing to 25 s.", "Together these used 2.8 vCPU-minutes."]}}